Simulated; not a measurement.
{"formula": "C10H6CaN4O4", "space_group": "I4_1/amd", "property": "Seebeck coefficient against doping and temperature", "of": {"carriers": "electrons"}, "method": {"name": "Boltzmann equation at a constant relaxation time, on HSE06's bands with spin–orbit coupling, as our own script fitted them to its levels and r²SCAN's", "program": "The DFT code and BoltzTraP2 26.3.1", "known_error": "In our only tests with gaps over 1 eV in r²SCAN, on three oxides and TiCoSb, whose gaps reach 2.2 eV, it fell short of all 14 measured coefficients, typically by a third."}, "notes": ["BoltzTraP2 interpolated the bands from 49 k-points that symmetry leaves distinct, and misses further points near the edges by about 2 meV.", "Each mass is that of one parabolic band with as many electrons and the same conductivity or Seebeck coefficient.", "The values without an axis are for grains of all orientations side by side.", "While one sign of carrier conducts, the coefficient depends on how the relaxation time changes with energy, and not on its length. The second set of values has scattering in proportion to the density of states, which in doped crystals missed measurements by more, nearly always falling short, and sometimes had the wrong sign.", "The highest power factor is sought among the dopings of 10¹⁷ to 10²¹ per cm³ that give the coefficient the carriers' own sign, and leave the Fermi level within 0.5 eV of the gap.", "Doping only moves the Fermi level in the static crystal's bands, which is crude at 10²¹ per cm³. Phonon drag and polarons are left out, and whether the crystal can be so doped or so heated isn't calculated.", "The remaining notes are on the crystal's structure and ground state.", "The gap in r²SCAN+rVV10 is typically 20 to 30% too narrow, by our tests."], "structure": {"origin_choice": 2, "cell": {"a": 6.495, "c": 25.402}, "sites": [["Ca", "4a", 0, 0.75, 0.125], ["C", "8e", 0, 0.25, 0.1081], ["C", "8e", 0, 0.25, 0.168], ["C", "8e", 0, 0.25, 0.2727], ["C", "16h", 0, 0.0676, 0.2444], ["O", "16h", 0, 0.0782, 0.0857], ["N", "16h", 0, 0.0668, 0.1917], ["H", "8e", 0, 0.25, 0.3153], ["H", "16h", 0, 0.0802, 0.7358]], "relaxed_in": "r²SCAN+rVV10", "starting_structure": "a measured one from the Crystallography Open Database"}, "values": {"net_doping_per_cm3": [1e+18, 1e+19, 1e+20, 1e+21], "seebeck_coefficient_microvolt_per_K": {"300 K": [-702, -504, -305, -109], "600 K": [-750, -552, -353, -152], "900 K": [-781, -582, -384, -185]}, "seebeck_coefficient_with_scattering_by_density_of_states_microvolt_per_K": {"300 K": [-684, -486, -288, -89], "600 K": [-731, -532, -334, -132], "900 K": [-762, -564, -365, -166]}, "seebeck_coefficient_by_axis_microvolt_per_K": {"a": {"300 K": [-701, -503, -304, -106], "600 K": [-747, -549, -350, -149], "900 K": [-778, -580, -381, -182]}, "c": {"300 K": [-708, -510, -312, -124], "600 K": [-768, -570, -372, -173], "900 K": [-795, -596, -398, -198]}}, "conductivity_over_relaxation_time_1e18_per_ohm_m_s": {"300 K": [0.0067, 0.067, 0.67, 6.3], "600 K": [0.0054, 0.054, 0.54, 4.8], "900 K": [0.0042, 0.042, 0.42, 3.8]}, "conductivity_over_relaxation_time_by_axis_1e18_per_ohm_m_s": {"a": {"300 K": [0.0087, 0.087, 0.87, 8.1], "600 K": [0.0069, 0.069, 0.69, 6.1], "900 K": [0.0053, 0.053, 0.52, 4.7]}, "c": {"300 K": [0.0027, 0.027, 0.26, 2.6], "600 K": [0.0024, 0.024, 0.24, 2.3], "900 K": [0.002, 0.02, 0.2, 1.9]}}, "fermi_level_above_the_conduction_band_bottom_eV": {"300 K": [-0.16, -0.1, -0.04, 0.05], "600 K": [-0.36, -0.24, -0.12, 0.02], "900 K": [-0.58, -0.4, -0.22, -0.02]}, "conductivity_mass_in_electron_masses": {"300 K": [4.2, 4.2, 4.2, 4.5], "600 K": [5.2, 5.2, 5.2, 5.8], "900 K": [6.7, 6.7, 6.8, 7.5]}, "seebeck_mass_in_electron_masses": {"300 K": [5.0, 5.0, 4.9, 4.0], "600 K": [3.7, 3.6, 3.6, 3.1], "900 K": [3.1, 3.1, 3.1, 2.8]}, "highest_power_factor_over_relaxation_time_1e10_W_per_m_K2_s": {"300 K": 9.1, "600 K": 12, "900 K": 13}, "doping_at_that_power_factor_per_cm3": {"300 K": 4e+20, "600 K": 7e+20, "900 K": 9e+20}, "seebeck_coefficient_at_that_power_factor_microvolt_per_K": {"300 K": -177, "600 K": -190, "900 K": -195}, "gap_of_these_bands_eV": 4.62}, "ground_state": {"method": "r²SCAN+rVV10", "program": "dft", "energy_above_hull_meV_per_atom": 218, "magnetic_order": "none"}, "notes_on_the_results": {"notes": ["The bands are r²SCAN's, corrected by a fit to HSE06's own levels at 33 k-points. Near the edges the fit misses a point that is left out of it by about 7 meV, on average.", "The bands have a gap of 4.62 eV, against a gap of 3.37 eV in r²SCAN with spin–orbit coupling.", "Within 0.3 eV of their bottom, the conduction bands have minima at a point near k = (0.42, 0.42, 0) (one valley), at the zone-boundary point k = (0.5, 0.5, 0.5) (one valley, 0.02 eV higher), at Γ (one valley, 0.25 eV higher), at a point near k = (0.52, 0.13, 0.02) (2 valleys, 0.26 eV higher) and further off at other points. Here k is in the reciprocal axes of the conventional cell. Near the valence band's top the fit misses one of HSE06's own levels by 29 meV. Valleys with a barrier of under 15 meV between them count as one."]}, "run_times": {"this_property": ["r²SCAN single point (50 atoms, 25 k-points): 14 s on 4 vCPUs (AMD EPYC).", "r²SCAN single point (50 atoms, 64 k-points): 9 s on 16 vCPUs (AMD EPYC).", "r²SCAN single point with band energies, 2 runs (50 atoms, 25 k-points): 14 s (bands at 27 k-points) and 17 s (bands at 17 k-points) on 16 vCPUs (AMD EPYC).", "r²SCAN+SOC single point with band energies, 3 runs (50 atoms, 25 k-points): from 23 s (bands at 3 k-points) to 98 s (bands at 61 k-points) on 16 vCPUs (Intel Xeon), summing to 2.5 min.", "Gaussian-process model of a hybrid's correction to the bands, 3 runs: 1 to 2 s each on 4 vCPUs (AMD EPYC), summing to 4 s.", "HSE06+SOC single point with band energies, 4 runs (50 atoms, 9 k-points, light settings): from 1.8 min (bands at 6 k-points) to 3.2 min (bands at 9 k-points) on 32 vCPUs (Intel Xeon), summing to 11 min.", "BoltzTraP2, band interpolation and Boltzmann transport (50 atoms, 26 bands, 49 irreducible k-points): 4 s on 4 vCPUs (AMD EPYC).", "BoltzTraP2, band interpolation and search for valleys (50 atoms, 26 bands, 49 irreducible k-points): 3 s on 4 vCPUs (AMD EPYC).", "Together these used 6.5 vCPU-hours."]}}